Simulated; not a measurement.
{"material": "amorphous Al₀.₇Ti₀.₃O₁.₆₅ on AlGaAs₂", "family": "amorphous insulators on silicon, germanium and other cubic channels", "design": {"channel": "AlGaAs2", "host": "Al", "guest": "Ti", "share": 0.3, "nitrogen": 0}, "what": "one periodic stack of amorphous Al₀.₇Ti₀.₃O₁.₆₅ and AlGaAs₂(001), with two interfaces", "formula": "Al64Ga24Ti17As40O106", "method": "A stack is periodic, with two abrupt interfaces on AlGaAs₂(001), and has no native oxide, interlayer, hydrogen or fixed charge. Both of the channel's faces end in Al and Ga. The insulator has just enough extra anions to take the electrons of the faces' cut bonds. The channel is an unstrained, ordered cell of eight atoms, and not a random alloy. The insulator was melted and quenched between the faces by the learned potential PET-MAD, with every mass set to 25 u, under restraints that keep the channel whole, its back bonds free of anions, the anions apart and the film unpolarised. Then r²SCAN relaxed it for up to about eight steps at one k-point, with the channel's inner planes held, and lined up the two sides by the potentials at their atoms. The insulator's edges are medians over 6 cells of the glass alone, which PET-MAD quenched and r²SCAN relaxed. They are from PBE0 with 1/ε∞ of exact exchange, in one snapshot of PET-MAD's zero-point and 300 K vibrations. The channel's edges are HSE06's at r²SCAN's lattice, with the valence edge raised as spin–orbit coupling raises r²SCAN's. The code is our DFT code, but for the channel's lattice and spin–orbit shift and the glass's ε∞, which are VASP's.", "check_against_measurements": {"summary": "This method failed its check, against internal photoemission from one group on 12 channels and photoemission from seven groups on silicon. Between channels, a change in the insulator's conduction edge over the channel's valence edge was 0.68 eV off (root mean square), where 0.5 was allowed and predicting no change gives 0.70. A change of insulator was 0.69 eV off for electrons, against 0.64, and 0.87 for holes, against 0.92. Without silica, both were about twice as far off as predicting no change. Against internal photoemission, the conduction edges of insulators other than silica lay 0.5 eV too low on silicon, on average, and 0.5 eV too high on germanium. Barriers for holes were 0.7 eV too high on average, and Al₂O₃'s and HfO₂'s on silicon 0.9 to 2.3 eV too high. Nine of the alloy channels weren't compared, SiGe among them. The channel's gap, which the barrier for electrons subtracts, is unchecked, as are the density, the permittivity and the bonds.", "properties": {}}, "caveats": ["The potential feels no long-range field, and it sets where the ions near the interface end up, and so the interface's dipole. Melting eight pairs again in r²SCAN moved their mean barriers by up to 0.7 eV, and the standard errors leave that out.", "A stack has a gap if r²SCAN gives it over 0.3 eV at its one k-point. The others are averaged in, and the mean is unsound if they are the majority.", "By our own rule, a cell is partly crystallised if its cations' strongest Bragg peak is over half a perfect crystal's. Glassy ones have 0.15 to 0.4 of it, and some lie between.", "The hybrid's gaps of these glasses can miss those of real films by about 2 eV either way. Silica's is 9.9 eV against a measured 8.9 (Afanas'ev and Stesmans, 2000)."], "this_stack": {"electron_barrier_ev": 0.774, "hole_barrier_ev": 3.556, "r2scan_gap_at_one_k_point_ev": 0.7}, "mean_of_all_stacks": {"electron_barrier_ev": 0.657, "hole_barrier_ev": 3.669, "percent_with_a_gap": 100.0}, "partly_crystallised": false, "strongest_bragg_peak_of_the_cations": 0.288, "mean_atom_of_the_channel_faces": {"bonds_to_insulator_anions": 2.188, "bonds_to_insulator_cations": 0.438, "bonds_along_the_face": 0.0, "share_with_under_four_bonds": 0.062}, "largest_force_left_ev_angstrom": 0.095, "quench_ps": 14.1, "structure_from_learned_potential": {"lattice_angstrom": [[11.347, 0.0, 0.0], [0.0, 11.347, 0.0], [0.0, 0.0, 31.968]], "sites_fractional": [["Al", 0.0206, 0.0071, 0.4717], ["Ga", 0.2317, 0.2236, 0.4345], ["Al", 0.028, 0.5267, 0.4462], ["Ga", 0.2402, 0.7364, 0.4417], ["Al", 0.5401, 0.0375, 0.4416], ["Ga", 0.7484, 0.2533, 0.4278], ["Al", 0.4987, 0.4996, 0.453], ["Ga", 0.7929, 0.7785, 0.4449], ["As", 0.1228, 0.3791, 0.3993], ["As", 0.3821, 0.1184, 0.3965], ["As", 0.1188, 0.8834, 0.4052], ["As", 0.3842, 0.6246, 0.3997], ["As", 0.6181, 0.3922, 0.395], ["As", 0.8959, 0.1195, 0.4031], ["As", 0.6377, 0.8791, 0.4021], ["As", 0.8865, 0.6292, 0.4004], ["Al", 0.999, 0.2498, 0.3553], ["Ga", 0.2467, 0.9924, 0.3564], ["Al", 0.008, 0.7587, 0.3562], ["Ga", 0.2556, 0.503, 0.3554], ["Al", 0.5021, 0.2544, 0.3539], ["Ga", 0.7615, 0.0066, 0.3564], ["Al", 0.5047, 0.7532, 0.3565], ["Ga", 0.7529, 0.5061, 0.3546], ["As", 0.1246, 0.125, 0.3106], ["As", 0.3754, 0.375, 0.3106], ["As", 0.1246, 0.625, 0.3106], ["As", 0.3754, 0.875, 0.3106], ["As", 0.6246, 0.125, 0.3106], ["As", 0.8754, 0.375, 0.3106], ["As", 0.6246, 0.625, 0.3106], ["As", 0.8754, 0.875, 0.3106], ["Al", 0.0, 0.0, 0.2662], ["Ga", 0.25, 0.25, 0.2662], ["Al", 0.0, 0.5, 0.2662], ["Ga", 0.25, 0.75, 0.2662], ["Al", 0.5, 0.0, 0.2662], ["Ga", 0.75, 0.25, 0.2662], ["Al", 0.5, 0.5, 0.2662], ["Ga", 0.75, 0.75, 0.2662], ["As", 0.1246, 0.375, 0.2218], ["As", 0.3754, 0.125, 0.2218], ["As", 0.1246, 0.875, 0.2218], ["As", 0.3754, 0.625, 0.2218], ["As", 0.6246, 0.375, 0.2218], ["As", 0.8754, 0.125, 0.2218], ["As", 0.6246, 0.875, 0.2218], ["As", 0.8754, 0.625, 0.2218], ["Al", 0.0, 0.25, 0.1775], ["Ga", 0.25, 0.0, 0.1775], ["Al", 0.0, 0.75, 0.1775], ["Ga", 0.25, 0.5, 0.1775], ["Al", 0.5, 0.25, 0.1775], ["Ga", 0.75, 0.0, 0.1775], ["Al", 0.5, 0.75, 0.1775], ["Ga", 0.75, 0.5, 0.1775], ["As", 0.1246, 0.125, 0.1331], ["As", 0.3754, 0.375, 0.1331], ["As", 0.1246, 0.625, 0.1331], ["As", 0.3754, 0.875, 0.1331], ["As", 0.6246, 0.125, 0.1331], ["As", 0.8754, 0.375, 0.1331], ["As", 0.6246, 0.625, 0.1331], ["As", 0.8754, 0.875, 0.1331], ["Al", 0.0021, 0.0016, 0.0914], ["Ga", 0.2443, 0.254, 0.0867], ["Al", 0.9952, 0.509, 0.0885], ["Ga", 0.2486, 0.7513, 0.0871], ["Al", 0.4946, 0.0061, 0.0877], ["Ga", 0.7394, 0.2589, 0.0901], ["Al", 0.4952, 0.5072, 0.0863], ["Ga", 0.745, 0.7488, 0.0877], ["As", 0.1123, 0.3847, 0.044], ["As", 0.3725, 0.1322, 0.0422], ["As", 0.123, 0.8827, 0.0457], ["As", 0.3757, 0.6396, 0.0379], ["As", 0.6118, 0.3732, 0.0405], ["As", 0.8802, 0.1391, 0.0529], ["As", 0.6069, 0.8685, 0.0439], ["As", 0.8816, 0.6396, 0.041], ["Al", 0.0046, 0.2346, 0.0007], ["Ga", 0.2291, 0.0176, 0.9988], ["Al", 0.9945, 0.7932, 0.9944], ["Ga", 0.2589, 0.4882, 0.0018], ["Al", 0.4579, 0.2728, 0.9916], ["Ga", 0.7705, 0.9869, 0.0217], ["Al", 0.4489, 0.8051, 0.9882], ["Ga", 0.7598, 0.4945, 0.0071], ["Al", 0.6078, 0.262, 0.4959], ["O", 0.1978, 0.4828, 0.8734], ["Ti", 0.1419, 0.402, 0.6749], ["Ti", 0.4616, 0.5784, 0.7819], ["O", 0.6457, 0.9705, 0.907], ["Al", 0.5034, 0.4421, 0.876], ["O", 0.2588, 0.6562, 0.5536], ["O", 0.5831, 0.1981, 0.5427], ["Ti", 0.5978, 0.9123, 0.5319], ["O", 0.7511, 0.8786, 0.7193], ["O", 0.315, 0.7828, 0.8874], ["Al", 0.4448, 0.1475, 0.7127], ["O", 0.4641, 0.2892, 0.6803], ["O", 0.9634, 0.4783, 0.4912], ["Al", 0.3636, 0.3745, 0.7126], ["O", 0.7999, 0.1247, 0.8526], ["Al", 0.8469, 0.4081, 0.5143], ["Al", 0.7468, 0.2834, 0.7393], ["O", 0.0787, 0.9108, 0.5152], ["O", 0.8909, 0.1105, 0.6005], ["O", 0.6478, 0.4047, 0.7278], ["Ti", 0.8744, 0.2, 0.6546], ["O", 0.1939, 0.448, 0.5332], ["O", 0.5246, 0.9431, 0.5793], ["Al", 0.2266, 0.1503, 0.5145], ["O", 0.1355, 0.2113, 0.5548], ["O", 0.3856, 0.6735, 0.6313], ["Al", 0.6656, 0.5828, 0.8392], ["O", 0.8735, 0.3539, 0.8725], ["O", 0.3803, 0.7402, 0.7177], ["Al", 0.2615, 0.7245, 0.6035], ["O", 0.2689, 0.8676, 0.5824], ["Ti", 0.6484, 0.6301, 0.5246], ["Al", 0.6202, 0.8181, 0.9044], ["O", 0.6076, 0.6426, 0.7744], ["Ti", 0.1127, 0.6261, 0.9124], ["O", 0.2889, 0.2705, 0.4875], ["O", 0.7518, 0.118, 0.7502], ["O", 0.5699, 0.7086, 0.8667], ["O", 0.5223, 0.9824, 0.4914], ["O", 0.2557, 0.8568, 0.7929], ["O", 0.3177, 0.6345, 0.8004], ["Ti", 0.1751, 0.5256, 0.82], ["O", 0.7614, 0.7871, 0.9263], ["Al", 0.8151, 0.9682, 0.5977], ["O", 0.512, 0.7595, 0.9403], ["Al", 0.3404, 0.8995, 0.6918], ["O", 0.1967, 0.5208, 0.9482], ["Ti", 0.9677, 0.1841, 0.5543], ["O", 0.765, 0.285, 0.7956], ["O", 0.121, 0.6878, 0.846], ["O", 0.7045, 0.9878, 0.636], ["Al", 0.2561, 0.2642, 0.771], ["O", 0.7519, 0.3222, 0.4838], ["Al", 0.2186, 0.8154, 0.8423], ["Al", 0.3735, 0.9866, 0.5909], ["Al", 0.706, 0.534, 0.752], ["O", 0.2138, 0.1623, 0.8054], ["Al", 0.8477, 0.7581, 0.7251], ["O", 0.0165, 0.6912, 0.5441], ["O", 0.7341, 0.2406, 0.681], ["O", 0.7334, 0.2301, 0.9186], ["O", 0.24, 0.2564, 0.9208], ["Ti", 0.8483, 0.1304, 0.8026], ["O", 0.4311, 0.5068, 0.7331], ["O", 0.8016, 0.6073, 0.7166], ["O", 0.042, 0.5326, 0.6862], ["O", 0.7619, 0.9321, 0.5463], ["Al", 0.4355, 0.6885, 0.8974], ["Al", 0.887, 0.1762, 0.8996], ["Al", 0.2096, 0.3431, 0.5727], ["O", 0.6623, 0.6489, 0.5998], ["Al", 0.3543, 0.3995, 0.5115], ["Ti", 0.882, 0.3856, 0.8168], ["O", 0.3477, 0.0333, 0.7166], ["O", 0.7929, 0.4614, 0.9551], ["O", 0.9642, 0.5914, 0.9054], ["O", 0.1691, 0.3639, 0.6228], ["O", 0.4162, 0.924, 0.6444], ["Al", 0.3971, 0.6043, 0.685], ["O", 0.8776, 0.8926, 0.9868], ["O", 0.0473, 0.1487, 0.8809], ["O", 0.8746, 0.3851, 0.7356], ["O", 0.3674, 0.3873, 0.973], ["Al", 0.1181, 0.1632, 0.9338], ["O", 0.2129, 0.3077, 0.7162], ["O", 0.153, 0.9264, 0.8719], ["Al", 0.3925, 0.6704, 0.5216], ["O", 0.5265, 0.53, 0.6594], ["O", 0.9428, 0.8115, 0.8655], ["O", 0.9429, 0.1069, 0.5083], ["O", 0.4025, 0.2566, 0.7516], ["O", 0.7997, 0.6561, 0.8528], ["Ti", 0.9493, 0.6818, 0.8228], ["Al", 0.3769, 0.1859, 0.9062], ["Al", 0.2703, 0.7414, 0.7598], ["O", 0.9769, 0.2489, 0.8045], ["O", 0.7642, 0.4479, 0.6511], ["O", 0.5702, 0.0673, 0.6915], ["O", 0.1342, 0.6243, 0.4689], ["O", 0.7828, 0.7295, 0.5054], ["O", 0.1729, 0.0166, 0.9429], ["Al", 0.7608, 0.3841, 0.9106], ["O", 0.9231, 0.8534, 0.5896], ["Al", 0.5468, 0.0136, 0.6377], ["O", 0.1507, 0.1038, 0.4686], ["Al", 0.1347, 0.592, 0.5243], ["Al", 0.7964, 0.9406, 0.9399], ["O", 0.7209, 0.0499, 0.9717], ["Ti", 0.7706, 0.5324, 0.6021], ["O", 0.3741, 0.5451, 0.4876], ["Al", 0.5129, 0.6029, 0.6094], ["O", 0.5868, 0.347, 0.6106], ["Al", 0.9934, 0.7164, 0.5994], ["O", 0.9029, 0.3249, 0.5564], ["O", 0.3747, 0.041, 0.8935], ["O", 0.1364, 0.1632, 0.9939], ["Al", 0.292, 0.4141, 0.9164], ["Al", 0.2773, 0.9358, 0.9132], ["O", 0.3067, 0.7936, 0.4936], ["Al", 0.6343, 0.1147, 0.9324], ["O", 0.4982, 0.3697, 0.4861], ["O", 0.0745, 0.7409, 0.9509], ["O", 0.4157, 0.3232, 0.8844], ["O", 0.5194, 0.4946, 0.8248], ["O", 0.9076, 0.748, 0.7764], ["O", 0.5367, 0.7609, 0.5224], ["O", 0.9551, 0.7742, 0.6866], ["O", 0.3013, 0.0344, 0.5387], ["O", 0.7525, 0.5039, 0.5439], ["O", 0.4095, 0.5393, 0.9037], ["O", 0.1449, 0.6723, 0.7411], ["Al", 0.8658, 0.7108, 0.8981], ["O", 0.4908, 0.5761, 0.5558], ["O", 0.8916, 0.0712, 0.6837], ["Ti", 0.6002, 0.3758, 0.6652], ["O", 0.1251, 0.6936, 0.6262], ["O", 0.9746, 0.3218, 0.6657], ["O", 0.4997, 0.1869, 0.9469], ["O", 0.4459, 0.123, 0.6115], ["O", 0.2855, 0.4913, 0.6795], ["O", 0.1989, 0.8435, 0.6832], ["O", 0.623, 0.1626, 0.4526], ["O", 0.9021, 0.0109, 0.91], ["O", 0.9689, 0.2291, 0.9472], ["O", 0.3645, 0.3245, 0.5631], ["Al", 0.0811, 0.1474, 0.827], ["Al", 0.4942, 0.2479, 0.5822], ["Ti", 0.912, 0.8274, 0.5261], ["O", 0.7634, 0.503, 0.802], ["Ti", 0.892, 0.4734, 0.6907], ["Ti", 0.1009, 0.7198, 0.689], ["O", 0.6172, 0.5814, 0.4747], ["O", 0.0038, 0.5188, 0.812], ["O", 0.3403, 0.8988, 0.9698], ["O", 0.6538, 0.4692, 0.8837], ["Al", 0.9997, 0.9592, 0.8693], ["O", 0.9041, 0.5994, 0.6135], ["Al", 0.2299, 0.8922, 0.5282], ["O", 0.9816, 0.0251, 0.8169], ["O", 0.901, 0.889, 0.4715], ["O", 0.235, 0.4089, 0.791], ["Ti", 0.7354, 0.0242, 0.7015]]}, "structure_after_r2scan": {"lattice_angstrom": [[11.347, 0.0, 0.0], [0.0, 11.347, 0.0], [0.0, 0.0, 31.968]], "sites_fractional": [["Al", 0.0226, 0.9945, 0.4703], ["Ga", 0.2303, 0.2159, 0.4349], ["Al", 0.0252, 0.5208, 0.445], ["Ga", 0.2388, 0.7263, 0.4409], ["Al", 0.5454, 0.0305, 0.4424], ["Ga", 0.7505, 0.2485, 0.4282], ["Al", 0.4967, 0.4859, 0.4524], ["Ga", 0.7836, 0.7743, 0.4453], ["As", 0.1228, 0.3729, 0.3998], ["As", 0.3827, 0.1127, 0.398], ["As", 0.1198, 0.8757, 0.4052], ["As", 0.3853, 0.619, 0.3998], ["As", 0.6184, 0.3848, 0.3949], ["As", 0.8962, 0.1154, 0.4034], ["As", 0.6378, 0.8763, 0.4003], ["As", 0.88, 0.6248, 0.4016], ["Al", 0.9976, 0.2475, 0.3551], ["Ga", 0.2459, 0.9905, 0.3565], ["Al", 0.0038, 0.7543, 0.3565], ["Ga", 0.2543, 0.5009, 0.3553], ["Al", 0.4992, 0.2499, 0.354], ["Ga", 0.7612, 0.0064, 0.3557], ["Al", 0.5025, 0.7506, 0.3559], ["Ga", 0.7504, 0.5035, 0.3543], ["As", 0.1246, 0.125, 0.3106], ["As", 0.3754, 0.375, 0.3106], ["As", 0.1246, 0.625, 0.3106], ["As", 0.3754, 0.875, 0.3106], ["As", 0.6246, 0.125, 0.3106], ["As", 0.8754, 0.375, 0.3106], ["As", 0.6246, 0.625, 0.3106], ["As", 0.8754, 0.875, 0.3106], ["Al", 0.0, 0.0, 0.2662], ["Ga", 0.25, 0.25, 0.2662], ["Al", 0.0, 0.5, 0.2662], ["Ga", 0.25, 0.75, 0.2662], ["Al", 0.5, 0.0, 0.2662], ["Ga", 0.75, 0.25, 0.2662], ["Al", 0.5, 0.5, 0.2662], ["Ga", 0.75, 0.75, 0.2662], ["As", 0.1246, 0.375, 0.2218], ["As", 0.3754, 0.125, 0.2218], ["As", 0.1246, 0.875, 0.2218], ["As", 0.3754, 0.625, 0.2218], ["As", 0.6246, 0.375, 0.2218], ["As", 0.8754, 0.125, 0.2218], ["As", 0.6246, 0.875, 0.2218], ["As", 0.8754, 0.625, 0.2218], ["Al", 0.0, 0.25, 0.1775], ["Ga", 0.25, 0.0, 0.1775], ["Al", 0.0, 0.75, 0.1775], ["Ga", 0.25, 0.5, 0.1775], ["Al", 0.5, 0.25, 0.1775], ["Ga", 0.75, 0.0, 0.1775], ["Al", 0.5, 0.75, 0.1775], ["Ga", 0.75, 0.5, 0.1775], ["As", 0.1246, 0.125, 0.1331], ["As", 0.3754, 0.375, 0.1331], ["As", 0.1246, 0.625, 0.1331], ["As", 0.3754, 0.875, 0.1331], ["As", 0.6246, 0.125, 0.1331], ["As", 0.8754, 0.375, 0.1331], ["As", 0.6246, 0.625, 0.1331], ["As", 0.8754, 0.875, 0.1331], ["Al", 0.0054, 0.9973, 0.0904], ["Ga", 0.246, 0.251, 0.0869], ["Al", 0.9982, 0.505, 0.0886], ["Ga", 0.2506, 0.7482, 0.0873], ["Al", 0.4957, 0.0039, 0.0881], ["Ga", 0.7416, 0.2568, 0.0906], ["Al", 0.498, 0.5041, 0.0863], ["Ga", 0.7448, 0.7475, 0.0886], ["As", 0.1139, 0.3786, 0.0432], ["As", 0.371, 0.1251, 0.0421], ["As", 0.1215, 0.8707, 0.0439], ["As", 0.3781, 0.6343, 0.0381], ["As", 0.6121, 0.3662, 0.0403], ["As", 0.8813, 0.1369, 0.0531], ["As", 0.6052, 0.8643, 0.0445], ["As", 0.8774, 0.6326, 0.0427], ["Al", 0.0062, 0.2269, 0.0005], ["Ga", 0.228, 0.0072, 0.9988], ["Al", 0.9815, 0.7783, 0.9957], ["Ga", 0.2648, 0.4796, 0.0026], ["Al", 0.4624, 0.2626, 0.9925], ["Ga", 0.7682, 0.9844, 0.0238], ["Al", 0.4532, 0.7964, 0.9888], ["Ga", 0.7624, 0.485, 0.0078], ["Al", 0.6132, 0.2558, 0.4964], ["O", 0.2042, 0.4673, 0.8736], ["Ti", 0.1377, 0.3832, 0.6736], ["Ti", 0.4668, 0.5448, 0.7806], ["O", 0.6506, 0.9536, 0.9089], ["Al", 0.5091, 0.4256, 0.8773], ["O", 0.2442, 0.6422, 0.5511], ["O", 0.5876, 0.1897, 0.5426], ["Ti", 0.6144, 0.881, 0.53], ["O", 0.7567, 0.8658, 0.7221], ["O", 0.3217, 0.7676, 0.8883], ["Al", 0.4447, 0.1229, 0.7111], ["O", 0.4648, 0.2668, 0.6794], ["O", 0.9735, 0.4794, 0.4945], ["Al", 0.3587, 0.3486, 0.7101], ["O", 0.7982, 0.1128, 0.8534], ["Al", 0.8527, 0.4036, 0.5155], ["Al", 0.7463, 0.272, 0.7398], ["O", 0.0781, 0.9001, 0.516], ["O", 0.8941, 0.1028, 0.6005], ["O", 0.647, 0.3929, 0.7296], ["Ti", 0.8708, 0.188, 0.6541], ["O", 0.1927, 0.4316, 0.5334], ["O", 0.5409, 0.9247, 0.5769], ["Al", 0.2319, 0.1325, 0.5136], ["O", 0.139, 0.1904, 0.5539], ["O", 0.3752, 0.6495, 0.6303], ["Al", 0.6779, 0.5641, 0.848], ["O", 0.8752, 0.3422, 0.8719], ["O", 0.3799, 0.7202, 0.7149], ["Al", 0.2549, 0.706, 0.6018], ["O", 0.2768, 0.8483, 0.581], ["Ti", 0.6378, 0.6145, 0.5245], ["Al", 0.6331, 0.7994, 0.9069], ["O", 0.5928, 0.6243, 0.7649], ["Ti", 0.1239, 0.599, 0.9069], ["O", 0.2913, 0.2563, 0.4879], ["O", 0.7534, 0.108, 0.7504], ["O", 0.5812, 0.6908, 0.8691], ["O", 0.5461, 0.961, 0.4908], ["O", 0.269, 0.8324, 0.7941], ["O", 0.3229, 0.6059, 0.7978], ["Ti", 0.1795, 0.5052, 0.8186], ["O", 0.7733, 0.7738, 0.9289], ["Al", 0.8236, 0.9599, 0.5986], ["O", 0.5191, 0.7457, 0.9417], ["Al", 0.3468, 0.8727, 0.6877], ["O", 0.2048, 0.5126, 0.9481], ["Ti", 0.9716, 0.1713, 0.5528], ["O", 0.765, 0.276, 0.7962], ["O", 0.131, 0.6676, 0.846], ["O", 0.7132, 0.9751, 0.637], ["Al", 0.2519, 0.2386, 0.7692], ["O", 0.7569, 0.3198, 0.4843], ["Al", 0.2251, 0.7981, 0.8432], ["Al", 0.3867, 0.9635, 0.5876], ["Al", 0.7082, 0.5228, 0.7528], ["O", 0.208, 0.1336, 0.8021], ["Al", 0.8534, 0.7447, 0.7285], ["O", 0.0016, 0.6795, 0.5433], ["O", 0.7308, 0.23, 0.6814], ["O", 0.7389, 0.2148, 0.9193], ["O", 0.2434, 0.2451, 0.9219], ["Ti", 0.8468, 0.1181, 0.8037], ["O", 0.4212, 0.479, 0.7316], ["O", 0.8047, 0.596, 0.7175], ["O", 0.0414, 0.5166, 0.6851], ["O", 0.7757, 0.9269, 0.547], ["Al", 0.4435, 0.6748, 0.8988], ["Al", 0.8901, 0.1576, 0.9006], ["Al", 0.2086, 0.3244, 0.5719], ["O", 0.6486, 0.638, 0.5997], ["Al", 0.3554, 0.386, 0.512], ["Ti", 0.8851, 0.3727, 0.8169], ["O", 0.3506, 0.0063, 0.713], ["O", 0.8102, 0.4459, 0.9574], ["O", 0.9831, 0.5557, 0.8987], ["O", 0.1603, 0.3392, 0.6218], ["O", 0.4298, 0.8984, 0.6418], ["Al", 0.393, 0.5812, 0.6843], ["O", 0.8745, 0.8883, 0.9908], ["O", 0.05, 0.1369, 0.8811], ["O", 0.8733, 0.3758, 0.7364], ["O", 0.3722, 0.3772, 0.9733], ["Al", 0.1204, 0.1521, 0.9342], ["O", 0.207, 0.287, 0.7155], ["O", 0.1568, 0.9087, 0.8723], ["Al", 0.381, 0.6529, 0.5203], ["O", 0.5226, 0.5113, 0.6585], ["O", 0.9509, 0.7908, 0.8662], ["O", 0.9443, 0.0951, 0.507], ["O", 0.3971, 0.2302, 0.7495], ["O", 0.8105, 0.6337, 0.8635], ["Ti", 0.944, 0.6596, 0.8275], ["Al", 0.3798, 0.173, 0.9075], ["Al", 0.2793, 0.72, 0.7597], ["O", 0.9765, 0.2333, 0.8047], ["O", 0.7621, 0.4365, 0.6511], ["O", 0.5739, 0.0477, 0.6911], ["O", 0.1322, 0.616, 0.4675], ["O", 0.7541, 0.738, 0.5071], ["O", 0.1748, 0.0052, 0.9424], ["Al", 0.7709, 0.3676, 0.9135], ["O", 0.9305, 0.8469, 0.5917], ["Al", 0.5549, 0.9933, 0.6363], ["O", 0.1528, 0.0906, 0.468], ["Al", 0.1182, 0.5699, 0.5219], ["Al", 0.7995, 0.9286, 0.9425], ["O", 0.7233, 0.0417, 0.9726], ["Ti", 0.7632, 0.5292, 0.6036], ["O", 0.3696, 0.5287, 0.4858], ["Al", 0.5027, 0.5831, 0.6084], ["O", 0.5866, 0.3289, 0.6113], ["Al", 0.9889, 0.7055, 0.5988], ["O", 0.9136, 0.3152, 0.5549], ["O", 0.3771, 0.0295, 0.8934], ["O", 0.1366, 0.1529, 0.9937], ["Al", 0.2999, 0.4007, 0.9179], ["Al", 0.2821, 0.9238, 0.914], ["O", 0.3053, 0.7805, 0.4923], ["Al", 0.6369, 0.1004, 0.9329], ["O", 0.4995, 0.3583, 0.4866], ["O", 0.0185, 0.7213, 0.946], ["O", 0.4188, 0.3088, 0.8846], ["O", 0.5361, 0.4813, 0.827], ["O", 0.9022, 0.7277, 0.781], ["O", 0.5235, 0.7402, 0.5233], ["O", 0.9622, 0.7659, 0.6911], ["O", 0.3084, 0.0157, 0.5368], ["O", 0.7579, 0.4995, 0.5453], ["O", 0.4153, 0.5253, 0.9038], ["O", 0.152, 0.6575, 0.7393], ["Al", 0.8958, 0.6958, 0.9082], ["O", 0.4809, 0.5529, 0.5551], ["O", 0.8921, 0.0631, 0.6847], ["Ti", 0.5995, 0.3579, 0.6653], ["O", 0.1189, 0.6731, 0.6243], ["O", 0.969, 0.3083, 0.6667], ["O", 0.5028, 0.1747, 0.9476], ["O", 0.453, 0.101, 0.6101], ["O", 0.2821, 0.4669, 0.6766], ["O", 0.2044, 0.8233, 0.6765], ["O", 0.6264, 0.1569, 0.4532], ["O", 0.905, 0.9944, 0.9103], ["O", 0.9709, 0.2168, 0.9468], ["O", 0.3644, 0.3074, 0.5638], ["Al", 0.0795, 0.1299, 0.8272], ["Al", 0.4946, 0.2302, 0.5819], ["Ti", 0.9119, 0.8237, 0.5268], ["O", 0.7675, 0.5042, 0.804], ["Ti", 0.8898, 0.463, 0.6907], ["Ti", 0.1046, 0.7047, 0.6878], ["O", 0.6161, 0.5665, 0.4742], ["O", 0.0107, 0.4994, 0.8119], ["O", 0.3416, 0.8853, 0.9692], ["O", 0.6578, 0.45, 0.8891], ["Al", 0.0026, 0.9393, 0.8701], ["O", 0.8908, 0.6023, 0.6179], ["Al", 0.2306, 0.8761, 0.5277], ["O", 0.9781, 0.0096, 0.8188], ["O", 0.9018, 0.875, 0.4716], ["O", 0.2335, 0.3806, 0.7925], ["Ti", 0.7377, 0.0092, 0.7027]]}, "definitions": "The barrier for holes is the channel's valence edge less the insulator's, and that for electrons is the insulator's conduction edge less the channel's. By our own rule, the glass's valence edge passes over one filled level for every 20 anions, which in oxides usually puts it 0.2 to 0.7 eV under the highest, and with nitrogen can put it further. Its conduction edge passes over up to as many empty levels that are spread over fewer than ten atoms.", "run_times": ["r²SCAN and HSE06 on the channel's crystal in our DFT code (8 atoms): 41 s on 16 vCPUs (AMD EPYC).", "melt, quench and vibrations of the glass with PET-MAD, 6 runs (114 atoms): 2,612 to 3,048 s each on 4 vCPUs (AMD EPYC).", "r²SCAN relaxation of the glass in our DFT code, 6 runs (114 atoms): 104 to 600 s each on 16 vCPUs (AMD EPYC, Intel Xeon).", "levels of the glass in our DFT code, once with HSE06 and twice with dielectric-dependent PBE0, 6 runs (114 atoms): 201 to 953 s each on 16 vCPUs (AMD EPYC).", "melt and quench of the insulator on the channel with PET-MAD, 10 runs (251 atoms): 577 to 1,556 s each on 16 vCPUs (AMD EPYC, Intel Xeon).", "r²SCAN relaxation of the stack in our DFT code, 10 runs (251 atoms): 213 to 813 s each on 16 vCPUs (AMD EPYC, Intel Xeon)."]}